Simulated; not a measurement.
{"series": "dissociative adsorption, as the crystal changes (reaction: AsH₃(g) → AsH₂* + H*; face: (001)-2×1; cover of the other sites: none; strain: that of growth on Si; at the two atoms of one dimer (bare Ge and bare Ge))", "what_changes": "the crystal", "about": "These values are gathered from the members' own records, and the series may have further members that aren't given here. A pair of members is compared in the methods that have both. The methods disagree on it if two put it in opposite orders, each by more than any stated margin, and it's otherwise too close to tell if one is within that margin. Signs are counted likewise. A percentage is null where the mean size is within the margin. Agreement between methods doesn't show that they're right.", "quantities": [{"quantity": "the barrier from the lowest earlier minimum on the surface to the saddle, in eV", "methods_and_checks": ["Plane-wave PAW DFT on slabs in the DFT code, with no zero-point terms. A learned potential proposed the structures, r²SCAN+rVV10 converged them, and any other method is a single point on those. This sort of step missed our check against measurements. Against 3 measured activation energies of hydrides' and HCl's sticking on Si(001) and Ge(001), with zero-point terms added and the lowest of our mechanisms for each, r²SCAN+rVV10 was off by 0.33 eV on average (98% of their mean size), and too low in each. On the same structures the error was 0.26 eV (77%) in HSE06-D3(BJ), 0.21 eV (62%) in rev-vdW-DF2, 0.19 eV (57%) in RPBE. An apparent activation energy of sticking is only a rough measure of the saddle's energy from the gas. RPBE has no dispersion term, so can put a state that dispersion binds, as it does a large adsorbed molecule, far too high. The methods' agreement is therefore also counted without it."], "members": [{"member": "Si", "note": "Its own record lists a doubt.", "r²SCAN+rVV10": 0.81, "HSE06-D3(BJ)": 0.93, "rev-vdW-DF2": 0.83, "RPBE": 0.83}, {"member": "Si₀.₅Ge₀.₅", "r²SCAN+rVV10": 0.78, "HSE06-D3(BJ)": 0.91, "rev-vdW-DF2": 0.81, "RPBE": 0.79}, {"member": "Si₀.₇₅Ge₀.₂₅", "note": "Its own record lists a doubt.", "r²SCAN+rVV10": 0.85, "HSE06-D3(BJ)": 0.98, "rev-vdW-DF2": 0.87, "RPBE": 0.86}], "agreement": {"margin": 0.03, "all methods but RPBE": {"on_each_member's_sign": {"agree": 3, "disagree": 0}, "on_each_pair's_order": {"agree": 2, "disagree": 0, "too_close_to_tell": 1}}, "all methods": {"on_each_member's_sign": {"agree": 3, "disagree": 0}, "on_each_pair's_order": {"agree": 1, "disagree": 0, "too_close_to_tell": 2}}, "HSE06-D3(BJ) against r²SCAN+rVV10": {"on_each_member's_sign": {"agree": 3, "disagree": 0}, "on_each_pair's_order": {"agree": 2, "disagree": 0, "too_close_to_tell": 1}, "mean_difference": 0.127, "mean_absolute_difference_as_percent_of_the_mean_size": 15.6, "mean_absolute_difference_in_changes_between_members_as_percent_of_their_mean_size": 14.3}, "rev-vdW-DF2 against r²SCAN+rVV10": {"on_each_member's_sign": {"agree": 3, "disagree": 0}, "on_each_pair's_order": {"agree": 2, "disagree": 0, "too_close_to_tell": 1}, "mean_difference": 0.0233, "mean_absolute_difference_as_percent_of_the_mean_size": 2.9, "mean_absolute_difference_in_changes_between_members_as_percent_of_their_mean_size": 14.3}, "RPBE against r²SCAN+rVV10": {"on_each_member's_sign": {"agree": 3, "disagree": 0}, "on_each_pair's_order": {"agree": 1, "disagree": 0, "too_close_to_tell": 2}, "mean_difference": 0.0133, "mean_absolute_difference_as_percent_of_the_mean_size": 1.6, "mean_absolute_difference_in_changes_between_members_as_percent_of_their_mean_size": 14.3}}}, {"quantity": "the largest rise on the whole way from the reactants to the products, any desorption included, in eV", "methods_and_checks": ["Plane-wave PAW DFT on slabs in the DFT code, with no zero-point terms. A learned potential proposed the structures, r²SCAN+rVV10 converged them, and any other method is a single point on those. This sort of step missed our check against measurements. Against 3 measured activation energies of hydrides' and HCl's sticking on Si(001) and Ge(001), with zero-point terms added and the lowest of our mechanisms for each, r²SCAN+rVV10 was off by 0.33 eV on average (98% of their mean size), and too low in each. On the same structures the error was 0.26 eV (77%) in HSE06-D3(BJ), 0.21 eV (62%) in rev-vdW-DF2, 0.19 eV (57%) in RPBE. An apparent activation energy of sticking is only a rough measure of the saddle's energy from the gas. RPBE has no dispersion term, so can put a state that dispersion binds, as it does a large adsorbed molecule, far too high. The methods' agreement is therefore also counted without it."], "members": [{"member": "Si", "note": "Its own record lists a doubt.", "r²SCAN+rVV10": 0.81, "HSE06-D3(BJ)": 0.93, "rev-vdW-DF2": 0.83, "RPBE": 0.83}, {"member": "Si₀.₅Ge₀.₅", "r²SCAN+rVV10": 0.78, "HSE06-D3(BJ)": 0.91, "rev-vdW-DF2": 0.81, "RPBE": 0.79}, {"member": "Si₀.₇₅Ge₀.₂₅", "note": "Its own record lists a doubt.", "r²SCAN+rVV10": 0.85, "HSE06-D3(BJ)": 0.98, "rev-vdW-DF2": 0.87, "RPBE": 0.86}], "agreement": {"margin": 0.03, "all methods but RPBE": {"on_each_member's_sign": {"agree": 3, "disagree": 0}, "on_each_pair's_order": {"agree": 2, "disagree": 0, "too_close_to_tell": 1}}, "all methods": {"on_each_member's_sign": {"agree": 3, "disagree": 0}, "on_each_pair's_order": {"agree": 1, "disagree": 0, "too_close_to_tell": 2}}, "HSE06-D3(BJ) against r²SCAN+rVV10": {"on_each_member's_sign": {"agree": 3, "disagree": 0}, "on_each_pair's_order": {"agree": 2, "disagree": 0, "too_close_to_tell": 1}, "mean_difference": 0.127, "mean_absolute_difference_as_percent_of_the_mean_size": 15.6, "mean_absolute_difference_in_changes_between_members_as_percent_of_their_mean_size": 14.3}, "rev-vdW-DF2 against r²SCAN+rVV10": {"on_each_member's_sign": {"agree": 3, "disagree": 0}, "on_each_pair's_order": {"agree": 2, "disagree": 0, "too_close_to_tell": 1}, "mean_difference": 0.0233, "mean_absolute_difference_as_percent_of_the_mean_size": 2.9, "mean_absolute_difference_in_changes_between_members_as_percent_of_their_mean_size": 14.3}, "RPBE against r²SCAN+rVV10": {"on_each_member's_sign": {"agree": 3, "disagree": 0}, "on_each_pair's_order": {"agree": 1, "disagree": 0, "too_close_to_tell": 2}, "mean_difference": 0.0133, "mean_absolute_difference_as_percent_of_the_mean_size": 1.6, "mean_absolute_difference_in_changes_between_members_as_percent_of_their_mean_size": 14.3}}}, {"quantity": "the saddle's energy from the gas, in eV", "methods_and_checks": ["Plane-wave PAW DFT on slabs in the DFT code, with no zero-point terms. A learned potential proposed the structures, r²SCAN+rVV10 converged them, and any other method is a single point on those. This sort of step missed our check against measurements. Against 3 measured activation energies of hydrides' and HCl's sticking on Si(001) and Ge(001), with zero-point terms added and the lowest of our mechanisms for each, r²SCAN+rVV10 was off by 0.33 eV on average (98% of their mean size), and too low in each. On the same structures the error was 0.26 eV (77%) in HSE06-D3(BJ), 0.21 eV (62%) in rev-vdW-DF2, 0.19 eV (57%) in RPBE. An apparent activation energy of sticking is only a rough measure of the saddle's energy from the gas. RPBE has no dispersion term, so can put a state that dispersion binds, as it does a large adsorbed molecule, far too high. The methods' agreement is therefore also counted without it."], "members": [{"member": "Si", "note": "Its own record lists a doubt.", "r²SCAN+rVV10": -0.17, "HSE06-D3(BJ)": -0.24, "rev-vdW-DF2": 0.01, "RPBE": 0.45}, {"member": "Si₀.₅Ge₀.₅", "r²SCAN+rVV10": -0.08, "HSE06-D3(BJ)": -0.13, "rev-vdW-DF2": 0.14, "RPBE": 0.57}, {"member": "Si₀.₇₅Ge₀.₂₅", "note": "Its own record lists a doubt.", "r²SCAN+rVV10": -0.12, "HSE06-D3(BJ)": -0.18, "rev-vdW-DF2": 0.07, "RPBE": 0.5}], "agreement": {"margin": 0.03, "all methods but RPBE": {"on_each_member's_sign": {"agree": 0, "disagree": 2, "too_close_to_tell": 1}, "on_each_pair's_order": {"agree": 3, "disagree": 0}}, "all methods": {"on_each_member's_sign": {"agree": 0, "disagree": 3}, "on_each_pair's_order": {"agree": 3, "disagree": 0}}, "HSE06-D3(BJ) against r²SCAN+rVV10": {"on_each_member's_sign": {"agree": 3, "disagree": 0}, "on_each_pair's_order": {"agree": 3, "disagree": 0}, "mean_difference": -0.06, "mean_absolute_difference_as_percent_of_the_mean_size": 48.6, "mean_absolute_difference_in_changes_between_members_as_percent_of_their_mean_size": 22.2}, "rev-vdW-DF2 against r²SCAN+rVV10": {"on_each_member's_sign": {"agree": 0, "disagree": 2, "too_close_to_tell": 1}, "on_each_pair's_order": {"agree": 3, "disagree": 0}, "mean_difference": 0.197, "mean_absolute_difference_as_percent_of_the_mean_size": 159.5, "mean_absolute_difference_in_changes_between_members_as_percent_of_their_mean_size": 44.4}, "RPBE against r²SCAN+rVV10": {"on_each_member's_sign": {"agree": 0, "disagree": 3}, "on_each_pair's_order": {"agree": 3, "disagree": 0}, "mean_difference": 0.63, "mean_absolute_difference_as_percent_of_the_mean_size": 510.8, "mean_absolute_difference_in_changes_between_members_as_percent_of_their_mean_size": 33.3}}}, {"quantity": "the adsorption energy, in eV", "methods_and_checks": ["Plane-wave PAW DFT on slabs in the DFT code, with no zero-point terms. A learned potential proposed the structures, r²SCAN+rVV10 converged them, and any other method is a single point on those. This sort of step missed our check against measurements. Against 3 measured activation energies of hydrides' and HCl's sticking on Si(001) and Ge(001), with zero-point terms added and the lowest of our mechanisms for each, r²SCAN+rVV10 was off by 0.33 eV on average (98% of their mean size), and too low in each. On the same structures the error was 0.26 eV (77%) in HSE06-D3(BJ), 0.21 eV (62%) in rev-vdW-DF2, 0.19 eV (57%) in RPBE. An apparent activation energy of sticking is only a rough measure of the saddle's energy from the gas. RPBE has no dispersion term, so can put a state that dispersion binds, as it does a large adsorbed molecule, far too high. The methods' agreement is therefore also counted without it."], "members": [{"member": "Si", "note": "Its own record lists a doubt.", "r²SCAN+rVV10": -0.98, "HSE06-D3(BJ)": -1.17, "rev-vdW-DF2": -0.81, "RPBE": -0.38}, {"member": "Si₀.₅Ge₀.₅", "r²SCAN+rVV10": -0.86, "HSE06-D3(BJ)": -1.04, "rev-vdW-DF2": -0.67, "RPBE": -0.22}, {"member": "Si₀.₇₅Ge₀.₂₅", "note": "Its own record lists a doubt.", "r²SCAN+rVV10": -0.97, "HSE06-D3(BJ)": -1.17, "rev-vdW-DF2": -0.8, "RPBE": -0.36}], "agreement": {"margin": 0.03, "all methods but RPBE": {"on_each_member's_sign": {"agree": 3, "disagree": 0}, "on_each_pair's_order": {"agree": 2, "disagree": 0, "too_close_to_tell": 1}}, "all methods": {"on_each_member's_sign": {"agree": 3, "disagree": 0}, "on_each_pair's_order": {"agree": 2, "disagree": 0, "too_close_to_tell": 1}}, "HSE06-D3(BJ) against r²SCAN+rVV10": {"on_each_member's_sign": {"agree": 3, "disagree": 0}, "on_each_pair's_order": {"agree": 2, "disagree": 0, "too_close_to_tell": 1}, "mean_difference": -0.19, "mean_absolute_difference_as_percent_of_the_mean_size": 20.3, "mean_absolute_difference_in_changes_between_members_as_percent_of_their_mean_size": 16.7}, "rev-vdW-DF2 against r²SCAN+rVV10": {"on_each_member's_sign": {"agree": 3, "disagree": 0}, "on_each_pair's_order": {"agree": 2, "disagree": 0, "too_close_to_tell": 1}, "mean_difference": 0.177, "mean_absolute_difference_as_percent_of_the_mean_size": 18.9, "mean_absolute_difference_in_changes_between_members_as_percent_of_their_mean_size": 16.7}, "RPBE against r²SCAN+rVV10": {"on_each_member's_sign": {"agree": 3, "disagree": 0}, "on_each_pair's_order": {"agree": 2, "disagree": 0, "too_close_to_tell": 1}, "mean_difference": 0.617, "mean_absolute_difference_as_percent_of_the_mean_size": 65.8, "mean_absolute_difference_in_changes_between_members_as_percent_of_their_mean_size": 33.3}}}, {"quantity": "the reaction energy, in eV", "methods_and_checks": ["Plane-wave PAW DFT on slabs in the DFT code, with no zero-point terms. A learned potential proposed the structures, r²SCAN+rVV10 converged them, and any other method is a single point on those. This sort of step missed our check against measurements. Against 3 measured activation energies of hydrides' and HCl's sticking on Si(001) and Ge(001), with zero-point terms added and the lowest of our mechanisms for each, r²SCAN+rVV10 was off by 0.33 eV on average (98% of their mean size), and too low in each. On the same structures the error was 0.26 eV (77%) in HSE06-D3(BJ), 0.21 eV (62%) in rev-vdW-DF2, 0.19 eV (57%) in RPBE. An apparent activation energy of sticking is only a rough measure of the saddle's energy from the gas. RPBE has no dispersion term, so can put a state that dispersion binds, as it does a large adsorbed molecule, far too high. The methods' agreement is therefore also counted without it."], "members": [{"member": "Si", "note": "Its own record lists a doubt.", "r²SCAN+rVV10": -1.85, "HSE06-D3(BJ)": -1.95, "rev-vdW-DF2": -1.54, "RPBE": -1.1}, {"member": "Si₀.₅Ge₀.₅", "r²SCAN+rVV10": -1.75, "HSE06-D3(BJ)": -1.84, "rev-vdW-DF2": -1.39, "RPBE": -0.97}, {"member": "Si₀.₇₅Ge₀.₂₅", "note": "Its own record lists a doubt.", "r²SCAN+rVV10": -1.8, "HSE06-D3(BJ)": -1.89, "rev-vdW-DF2": -1.47, "RPBE": -1.05}], "agreement": {"margin": 0.03, "all methods but RPBE": {"on_each_member's_sign": {"agree": 3, "disagree": 0}, "on_each_pair's_order": {"agree": 3, "disagree": 0}}, "all methods": {"on_each_member's_sign": {"agree": 3, "disagree": 0}, "on_each_pair's_order": {"agree": 3, "disagree": 0}}, "HSE06-D3(BJ) against r²SCAN+rVV10": {"on_each_member's_sign": {"agree": 3, "disagree": 0}, "on_each_pair's_order": {"agree": 3, "disagree": 0}, "mean_difference": -0.0933, "mean_absolute_difference_as_percent_of_the_mean_size": 5.2, "mean_absolute_difference_in_changes_between_members_as_percent_of_their_mean_size": 10.0}, "rev-vdW-DF2 against r²SCAN+rVV10": {"on_each_member's_sign": {"agree": 3, "disagree": 0}, "on_each_pair's_order": {"agree": 3, "disagree": 0}, "mean_difference": 0.333, "mean_absolute_difference_as_percent_of_the_mean_size": 18.5, "mean_absolute_difference_in_changes_between_members_as_percent_of_their_mean_size": 50.0}, "RPBE against r²SCAN+rVV10": {"on_each_member's_sign": {"agree": 3, "disagree": 0}, "on_each_pair's_order": {"agree": 3, "disagree": 0}, "mean_difference": 0.76, "mean_absolute_difference_as_percent_of_the_mean_size": 42.2, "mean_absolute_difference_in_changes_between_members_as_percent_of_their_mean_size": 30.0}}}]}